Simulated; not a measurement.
{"formula": "Cs2PdAs2", "space_group": "Cmcm", "property": "phonon spectrum", "method": {"name": "harmonic phonons by finite displacements in r²SCAN+rVV10", "program": "The DFT code for the forces and phonopy 4.13 for the interpolation, with our own scripts for the force constants and sums", "known_error": "In our tests of r²SCAN on insulators without moments, the highest optical frequency at Γ, without any longitudinal shift, was typically 1.3% from the measured one (91 crystals) and the entropy at 298 K 1.2% (62), with nine in ten within about 6 and 4%, but one soft polar mode was 30% too low."}, "notes": ["The force constants are from frozen waves at 6 distinct wavevectors, on a superlattice that is at least 12 Å across.", "The LO–TO splitting is from Born charges and ε∞ found by perturbation theory with r²SCAN.", "The sums over the modes are given whether or not the crystal survives to each temperature, and leave out anharmonicity and thermal expansion.", "An instability between the calculated wavevectors could be missed, as could a weak one to a uniform strain.", "The Debye temperature is that of a Debye spectrum with the same mean frequency, and can lie far from the usual one, which rests on the sound waves.", "The dispersion's lines are in the reciprocal axes of the conventional cell, and run from Γ up to the wave that doubles the primitive cell. A point with * is interpolated, which is least sure for the lowest branches, and can make a real mode imaginary. At ζ = 0 the longitudinal modes have their shift for that direction.", "Wavevectors q are in the reciprocal axes of the conventional cell. After ≡ comes the shortest equivalent one."], "caution": "The crystal's structure or ground state is in some doubt; see the notes after the results.", "structure": {"cell": {"a": 6.997, "b": 14.956, "c": 6.332}, "sites": [["Cs", "4c", 0, 0.2081, 0.25], ["Cs", "4c", 0, 0.5893, 0.25], ["Pd", "4a", 0, 0, 0], ["As", "8g", 0.1714, 0.8979, 0.25]], "relaxed_in": "r²SCAN+rVV10", "starting_structure": "a calculated one from the Materials Project"}, "values": {"has_imaginary_modes": false, "highest_frequency_cm-1": 291, "optical_frequencies_at_gamma_cm-1": [42, 45, 48, 53, 54, 55, 56, 61, 62, 67, 70, 72, 76, 81, 82, 84, 103, 139, 142, 148, 149, 152, 166, 205, 235, 282, 291], "frequencies_at_zone_boundary_cm-1": {"q = (1, 0, 0) ≡ (0, 1, 0)": [23, 30, 33, 35, 38, 39, 46, 52, 55, 58, 62, 63, 74, 75, 76, 78, 78, 82, 83, 104, 141, 142, 149, 150, 152, 166, 205, 235, 287, 291], "q = (1/2, 1/2, 0)": [23, 26, 32, 38, 40, 53, 54, 56, 59, 59, 63, 64, 64, 70, 73, 79, 82, 82, 86, 104, 139, 142, 150, 152, 153, 167, 205, 235, 283, 291], "q = (1/2, 1/2, 1/2)": [30, 30, 43, 43, 46, 46, 47, 47, 57, 57, 59, 59, 69, 69, 72, 72, 77, 77, 90, 90, 147, 147, 148, 148, 161, 161, 220, 220, 285, 285], "q = (0, 0, 1/2)": [31, 31, 41, 41, 46, 46, 52, 52, 58, 58, 62, 62, 65, 65, 69, 69, 77, 77, 90, 90, 146, 146, 149, 149, 160, 160, 219, 219, 286, 286], "q = (1, 0, 1/2) ≡ (0, 1, 1/2)": [31, 31, 34, 34, 44, 44, 47, 47, 59, 59, 62, 62, 64, 64, 76, 76, 76, 76, 91, 91, 145, 145, 148, 148, 160, 160, 220, 220, 284, 284]}, "dispersion_cm-1": {"(ζ, 0, 0)": {"ζ = 0": [0, 0, 0, 42, 45, 48, 53, 54, 55, 61, 62, 66, 68, 71, 72, 76, 82, 84, 90, 103, 139, 143, 149, 152, 154, 166, 205, 235, 282, 291], "ζ = 1/2*": [19, 25, 40, 40, 41, 48, 51, 53, 59, 60, 64, 64, 65, 69, 73, 81, 82, 82, 85, 104, 139, 142, 149, 152, 153, 166, 205, 235, 283, 291], "ζ = 1": [23, 30, 33, 35, 38, 39, 46, 52, 55, 58, 62, 63, 74, 75, 76, 78, 78, 82, 83, 104, 141, 142, 149, 150, 152, 166, 205, 235, 287, 291]}, "(0, ζ, 0)": {"ζ = 0": [0, 0, 0, 42, 45, 48, 53, 54, 56, 57, 61, 62, 67, 71, 72, 76, 81, 82, 99, 104, 139, 143, 148, 149, 152, 166, 205, 235, 288, 291], "ζ = 1/2*": [15, 18, 24, 37, 42, 44, 53, 54, 55, 58, 58, 61, 70, 71, 74, 77, 82, 82, 92, 104, 140, 142, 149, 149, 152, 166, 205, 235, 288, 291], "ζ = 1": [23, 30, 33, 35, 38, 39, 46, 52, 55, 58, 62, 63, 74, 75, 76, 78, 78, 82, 83, 104, 141, 142, 149, 150, 152, 166, 205, 235, 287, 291]}, "(0, 0, ζ)": {"ζ = 0": [0, 0, 0, 42, 47, 48, 53, 54, 55, 56, 61, 62, 67, 71, 76, 80, 81, 84, 84, 103, 139, 143, 148, 149, 152, 166, 205, 235, 282, 291], "ζ = 1/4*": [15, 22, 35, 40, 45, 46, 51, 55, 55, 57, 58, 63, 65, 68, 72, 77, 79, 83, 85, 99, 143, 144, 148, 151, 153, 164, 209, 230, 283, 289], "ζ = 1/2": [31, 31, 41, 41, 46, 46, 52, 52, 58, 58, 62, 62, 65, 65, 69, 69, 77, 77, 90, 90, 146, 146, 149, 149, 160, 160, 219, 219, 286, 286]}}, "density_of_states": {"bin_width_cm-1": 20, "percent_of_modes": [1, 11, 22, 23, 9, 2, 1, 16, 3, 0, 3, 3, 0, 0, 7]}, "mean_frequency_cm-1": 103, "mean_frequency_by_element_cm-1": {"Cs": 57, "Pd": 117, "As": 143}, "debye_temperature_of_the_mean_frequency_K": 198, "widest_gap_cm-1": 47, "branch_groups": [{"branches": 20, "range_cm-1": [0, 104], "kinetic_energy_percent": {"Cs": 60, "As": 21, "Pd": 19}}, {"branches": 6, "range_cm-1": [139, 167], "kinetic_energy_percent": {"As": 88, "Pd": 11}}, {"branches": 2, "range_cm-1": [205, 235], "kinetic_energy_percent": {"Pd": 57, "As": 43}}, {"branches": 2, "range_cm-1": [282, 291], "kinetic_energy_percent": {"As": 86, "Pd": 14}}], "zero_point_energy_meV_per_atom": 19.2, "vibrational_free_energy_meV_per_atom": {"50 K": 17, "100 K": 8, "200 K": -25, "298 K": -70, "600 K": -250, "1000 K": -550}, "vibrational_entropy_J_per_K_mol_atoms": {"50 K": 11.3, "100 K": 23.4, "200 K": 38.7, "298 K": 48.2, "600 K": 65.4, "1000 K": 78.1}, "isochoric_heat_capacity_J_per_K_mol_atoms": {"50 K": 14.4, "100 K": 20.2, "200 K": 23.4, "298 K": 24.2, "600 K": 24.8, "1000 K": 24.9}, "isochoric_specific_heat_at_298_K_J_per_g_K": 0.232, "mean_on_site_force_constant_N_per_m": {"Cs": 28, "Pd": 120, "As": 117}, "rms_displacement_along_one_axis_at_298_K_Å": {"Cs": 0.165, "Pd": 0.136, "As": 0.144}, "rms_displacement_along_one_axis_at_0_K_Å": {"Cs": 0.051, "Pd": 0.045, "As": 0.049}, "rms_displacement_by_axis_at_298_K_Å": {"Cs": {"a": 0.16, "b": 0.173, "c": 0.163}, "Pd": {"a": 0.154, "b": 0.129, "c": 0.121}, "As": {"a": 0.139, "b": 0.156, "c": 0.136}}}, "ground_state": {"method": "r²SCAN+rVV10", "program": "dft", "energy_above_hull_meV_per_atom": 0, "magnetic_order": "none"}, "notes_on_the_results": {"notes": ["The optical frequencies at Γ are without the shift of the longitudinal modes, which takes none above the highest.", "The zone's boundary is listed only where a wave doubles the cell. The softest mode there has 40% of its kinetic energy on Cs, 34% on As and 26% on Pd, and moves the atoms mostly along c.", "The remaining notes are on the crystal's structure and ground state.", "At its size, the gap in r²SCAN+rVV10 is typically 20 to 40% too narrow, by our tests, and can be under half the real one."]}, "run_times": {"this_property": ["r²SCAN+rVV10 single point (10 atoms, 128 k-points): 29 s on 4 vCPUs (AMD EPYC).", "r²SCAN+rVV10 single point, 47 runs: from 14 s (10 atoms, 128 k-points) to 64 s (20 atoms, 64 k-points) on 16 vCPUs, summing to 29 min.", "r²SCAN DFPT permittivity and Born charges with their ground state (10 atoms, 90 k-points, further k-points of its own for the field's response): 61 s on 16 vCPUs (AMD EPYC).", "phonopy, phonon spectrum and thermal properties from given force constants (10 atoms): 2 s on 4 vCPUs (Intel Xeon).", "phonopy, phonon density of states from given force constants (10 atoms): 2 s on 4 vCPUs (Intel Xeon).", "phonopy, phonon dispersion from given force constants (10 atoms): 1 s on 4 vCPUs (Intel Xeon).", "Together these used 8.2 vCPU-hours."]}}